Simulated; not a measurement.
{"material": "amorphous La₀.₈Al₀.₂O₁.₅ on GaN", "family": "amorphous insulators on GaN and silicon carbide", "design": {"channel": "GaN", "host": "La", "guest": "Al", "share": 0.2, "nitrogen": 0}, "what": "one cell of amorphous La₀.₈Al₀.₂O₁.₅", "formula": "Al8La32O60", "method": "Quenched from the melt with the learned potential PET-MAD, which also gave the vibrations, and relaxed with its cell in r²SCAN (our DFT code). The gap with vibrations is from one snapshot, so its difference from the gap at rest is noisy. A gap is at Γ. It passes over one filled level for every 20 anions, and up to as many empty ones that are spread over fewer than ten atoms. The optical permittivity is from r²SCAN in VASP.", "check_against_measurements": {"summary": "Barriers for holes were compared with 18 photoemission values from three groups, mostly of simple oxides on GaN. A change of insulator within one group's values was 0.63 eV off, against 1.03 eV for predicting no change, but among the metal oxides alone it was hardly better than predicting no change. Barriers for electrons failed the same check (1.6 eV off, no better than no change), and oxynitrides, the interface's own dipole and the other properties are unchecked.", "properties": {"barrier for holes": {"bar": "missed, with an error in a change of 0.63 eV, where 0.5 was allowed and predicting no change gives 1.03", "least_change_taken_as_resolved": "0.65 eV"}}, "failed": {"barrier for electrons": "an error in a change of 1.63 eV, against a bar of 0.50 and 1.60 for predicting no change"}}, "known_limit": "Against 12 measured cases on GaN and SiC, ten of this method's conduction edges were within about 0.8 eV, as often high as low. MgO's was about 3 eV too low, and that of an oxide of Al and Ti 1.5 eV too high. So a change in the barrier for electrons between insulators was no better than predicting none.", "caveats": ["By our own rule, a cell is partly crystallised if its cations' strongest Bragg peak is over half a perfect crystal's. Glassy ones have 0.15 to 0.4 of it, and some lie between.", "The hybrid's gaps of these glasses can miss those of real films by about 2 eV either way. Silica's is 9.9 eV against a measured 8.9 (Afanas'ev and Stesmans, 2000), and MgO's barriers on GaN are 2.3 eV for holes and 0.1 for electrons, against a measured 1.2 and 2.8 (Supardan and colleagues, 2019)."], "quench_ps": 13.8, "partly_crystallised": false, "density_g_cm3": 5.516, "optical_permittivity_zz": 3.853, "gap_ev": {"r2scan": 3.792, "hse06": 4.838, "dielectric_dependent_pbe0": 5.659, "dielectric_dependent_pbe0_with_vibrations": 5.498}, "cations": {"Al": {"anions_around": 4.0, "median_bond_angstrom": 1.768}, "La": {"anions_around": 6.281, "median_bond_angstrom": 2.464}}, "largest_force_left_ev_angstrom": 0.03, "structure_from_learned_potential": {"lattice_angstrom": [[11.791, 0.0, 0.0], [0.0, 11.791, 0.0], [0.0, 0.0, 11.791]], "sites_fractional": [["La", 0.4842, 0.2035, 0.6681], ["La", 0.376, 0.3601, 0.3975], ["O", 0.2984, 0.7547, 0.8478], ["Al", 0.0557, 0.55, 0.9372], ["Al", 0.6611, 0.829, 0.0583], ["O", 0.5365, 0.8809, 0.9909], ["La", 0.133, 0.856, 0.7054], ["Al", 0.2527, 0.623, 0.7956], ["O", 0.0828, 0.5093, 0.279], ["O", 0.4319, 0.5197, 0.0458], ["La", 0.5238, 0.1007, 0.336], ["O", 0.316, 0.9964, 0.9723], ["La", 0.4285, 0.9289, 0.798], ["La", 0.2003, 0.1347, 0.873], ["O", 0.2117, 0.3046, 0.2754], ["O", 0.3521, 0.5398, 0.7215], ["O", 0.3099, 0.2727, 0.0212], ["La", 0.5086, 0.5887, 0.2343], ["O", 0.0561, 0.4569, 0.0566], ["O", 0.3248, 0.8382, 0.5964], ["La", 0.286, 0.0199, 0.5139], ["La", 0.417, 0.8807, 0.1867], ["La", 0.7194, 0.1105, 0.9167], ["O", 0.1482, 0.6464, 0.6903], ["O", 0.2144, 0.4634, 0.4834], ["O", 0.3842, 0.0842, 0.2037], ["O", 0.7241, 0.4602, 0.5081], ["O", 0.5127, 0.3945, 0.2598], ["La", 0.9626, 0.2905, 0.9908], ["O", 0.3199, 0.5406, 0.2932], ["La", 0.4915, 0.6839, 0.9302], ["O", 0.1255, 0.0564, 0.3647], ["Al", 0.0232, 0.0706, 0.4895], ["O", 0.5694, 0.5182, 0.8345], ["Al", 0.6516, 0.3329, 0.5097], ["La", 0.4317, 0.3948, 0.8982], ["La", 0.9239, 0.5593, 0.1752], ["La", 0.04, 0.3336, 0.3964], ["O", 0.515, 0.3791, 0.5561], ["La", 0.8848, 0.8172, 0.9101], ["O", 0.5088, 0.6616, 0.4586], ["O", 0.793, 0.9657, 0.7986], ["La", 0.1785, 0.3949, 0.6847], ["La", 0.085, 0.852, 0.3419], ["La", 0.8183, 0.0377, 0.2087], ["La", 0.7548, 0.4767, 0.8854], ["O", 0.0681, 0.9062, 0.8853], ["O", 0.8244, 0.1859, 0.0842], ["O", 0.6611, 0.242, 0.3916], ["O", 0.9335, 0.7999, 0.7081], ["O", 0.818, 0.271, 0.8501], ["O", 0.6966, 0.2405, 0.6209], ["O", 0.908, 0.1147, 0.3945], ["O", 0.0798, 0.1435, 0.0367], ["O", 0.9929, 0.4109, 0.5852], ["O", 0.507, 0.0194, 0.6139], ["O", 0.9568, 0.5093, 0.8358], ["La", 0.9329, 0.6001, 0.6338], ["Al", 0.7927, 0.5122, 0.3903], ["O", 0.2028, 0.9007, 0.1941], ["O", 0.7063, 0.7081, 0.9795], ["La", 0.3238, 0.6583, 0.5476], ["O", 0.7636, 0.5799, 0.7155], ["O", 0.5275, 0.1043, 0.8423], ["O", 0.4253, 0.9287, 0.3888], ["O", 0.3193, 0.2794, 0.7597], ["La", 0.6867, 0.3226, 0.1753], ["La", 0.543, 0.8487, 0.5363], ["O", 0.6195, 0.1243, 0.1623], ["O", 0.0813, 0.1982, 0.5475], ["O", 0.8183, 0.4389, 0.0692], ["O", 0.8699, 0.4093, 0.3135], ["O", 0.5234, 0.7535, 0.716], ["O", 0.2647, 0.0226, 0.7203], ["O", 0.9139, 0.0458, 0.6136], ["O", 0.1777, 0.6945, 0.417], ["O", 0.1995, 0.5294, 0.8975], ["O", 0.61, 0.7871, 0.1948], ["La", 0.7512, 0.7752, 0.3526], ["La", 0.1938, 0.1171, 0.1908], ["O", 0.7714, 0.9314, 0.0439], ["O", 0.902, 0.8474, 0.2625], ["O", 0.3634, 0.7309, 0.0916], ["O", 0.7526, 0.8779, 0.5585], ["La", 0.9165, 0.2528, 0.6795], ["O", 0.0666, 0.2708, 0.8032], ["La", 0.4637, 0.1398, 0.0326], ["La", 0.7477, 0.0806, 0.5048], ["La", 0.5869, 0.5676, 0.6423], ["Al", 0.8486, 0.9162, 0.6682], ["O", 0.3925, 0.1826, 0.4782], ["O", 0.6841, 0.9745, 0.351], ["O", 0.59, 0.302, 0.9887], ["O", 0.0857, 0.9327, 0.5286], ["Al", 0.1893, 0.558, 0.3643], ["O", 0.8735, 0.6314, 0.435], ["O", 0.7126, 0.5778, 0.2806], ["La", 0.1921, 0.8209, 0.0137], ["La", 0.2457, 0.4391, 0.1249], ["O", 0.0229, 0.6816, 0.0034]]}, "structure_after_r2scan": {"lattice_angstrom": [[12.139, 0.26, 0.054], [0.26, 11.655, 0.012], [0.054, 0.012, 11.966]], "sites_fractional": [["La", 0.495, 0.2037, 0.6606], ["La", 0.3996, 0.3634, 0.3833], ["O", 0.2653, 0.7694, 0.8503], ["Al", 0.0453, 0.5737, 0.9473], ["Al", 0.6243, 0.7833, 0.0619], ["O", 0.5275, 0.854, 0.9717], ["La", 0.0846, 0.9067, 0.6933], ["Al", 0.2088, 0.6602, 0.7756], ["O", 0.1126, 0.5547, 0.2791], ["O", 0.4146, 0.5062, 0.0293], ["La", 0.5382, 0.0735, 0.3261], ["O", 0.3032, 0.0011, 0.9576], ["La", 0.3752, 0.9187, 0.7825], ["La", 0.2153, 0.169, 0.8762], ["O", 0.241, 0.331, 0.2628], ["O", 0.3176, 0.5793, 0.7102], ["O", 0.3207, 0.2634, 0.0297], ["La", 0.5324, 0.5556, 0.18], ["O", 0.0612, 0.4626, 0.0482], ["O", 0.2868, 0.8509, 0.6167], ["La", 0.2929, 0.0273, 0.5133], ["La", 0.3666, 0.8196, 0.2493], ["La", 0.7217, 0.1496, 0.9138], ["O", 0.1082, 0.6942, 0.6773], ["O", 0.248, 0.4884, 0.4725], ["O", 0.3965, 0.0282, 0.2024], ["O", 0.7499, 0.4199, 0.508], ["O", 0.5338, 0.3704, 0.248], ["La", 0.9658, 0.2942, 0.9939], ["O", 0.3555, 0.5538, 0.2755], ["La", 0.4506, 0.6627, 0.9042], ["O", 0.161, 0.1511, 0.3763], ["Al", 0.0431, 0.0851, 0.4203], ["O", 0.5518, 0.4949, 0.8174], ["Al", 0.665, 0.3061, 0.4981], ["La", 0.4626, 0.3457, 0.921], ["La", 0.9353, 0.5694, 0.1842], ["La", 0.0795, 0.3622, 0.4036], ["O", 0.5344, 0.3716, 0.5374], ["La", 0.8899, 0.8034, 0.9192], ["O", 0.5555, 0.68, 0.4837], ["O", 0.776, 0.9695, 0.8461], ["La", 0.1968, 0.4209, 0.6945], ["La", 0.0598, 0.829, 0.3371], ["La", 0.8082, 0.9917, 0.1838], ["La", 0.7371, 0.4873, 0.9068], ["O", 0.0419, 0.905, 0.8882], ["O", 0.8347, 0.1655, 0.0787], ["O", 0.6843, 0.2158, 0.3801], ["O", 0.9, 0.8126, 0.717], ["O", 0.8276, 0.2948, 0.8469], ["O", 0.6947, 0.208, 0.6085], ["O", 0.9474, 0.0204, 0.3306], ["O", 0.1029, 0.165, 0.0437], ["O", 0.0285, 0.4218, 0.5932], ["O", 0.4616, 0.0165, 0.6392], ["O", 0.9212, 0.5904, 0.8745], ["La", 0.9245, 0.6165, 0.6528], ["Al", 0.8086, 0.5006, 0.404], ["O", 0.1799, 0.9091, 0.2143], ["O", 0.6269, 0.6392, 0.0117], ["La", 0.352, 0.6873, 0.5528], ["O", 0.7616, 0.5517, 0.7188], ["O", 0.53, 0.1511, 0.861], ["O", 0.4389, 0.918, 0.4178], ["O", 0.3369, 0.2948, 0.756], ["La", 0.7149, 0.3066, 0.183], ["La", 0.5663, 0.863, 0.5668], ["O", 0.6301, 0.0911, 0.1475], ["O", 0.9672, 0.1991, 0.4853], ["O", 0.8335, 0.4326, 0.0824], ["O", 0.9166, 0.4274, 0.3302], ["O", 0.4935, 0.7509, 0.7117], ["O", 0.2257, 0.0498, 0.7144], ["O", 0.9132, 0.053, 0.6664], ["O", 0.2365, 0.7273, 0.3884], ["O", 0.1607, 0.5495, 0.8612], ["O", 0.5714, 0.7644, 0.2021], ["La", 0.7197, 0.7446, 0.3458], ["La", 0.2251, 0.1376, 0.1842], ["O", 0.7533, 0.8446, 0.068], ["O", 0.8953, 0.77, 0.2602], ["O", 0.3364, 0.737, 0.0831], ["O", 0.7342, 0.9326, 0.5985], ["La", 0.9235, 0.2679, 0.6749], ["O", 0.0712, 0.2908, 0.802], ["La", 0.4799, 0.0399, 0.0278], ["La", 0.8023, 0.0748, 0.4835], ["La", 0.604, 0.5444, 0.6317], ["Al", 0.8236, 0.9458, 0.7107], ["O", 0.4155, 0.1782, 0.4622], ["O", 0.7019, 0.9558, 0.3535], ["O", 0.6368, 0.3304, 0.0045], ["O", 0.0939, 0.9606, 0.492], ["Al", 0.2315, 0.5813, 0.353], ["O", 0.8409, 0.6311, 0.4699], ["O", 0.7257, 0.5494, 0.2871], ["La", 0.1795, 0.8456, 0.019], ["La", 0.2481, 0.4556, 0.1159], ["O", 0.0382, 0.6977, 0.0334]]}, "run_times": ["r²SCAN and HSE06 on the channel's crystal in our DFT code (4 atoms): 11 s on 16 vCPUs (Intel Xeon).", "melt, quench and vibrations of the glass with PET-MAD, 6 runs (100 atoms): 1,351 to 2,062 s each on 4 vCPUs (AMD EPYC).", "r²SCAN relaxation of the glass in our DFT code, 6 runs (100 atoms): 191 to 629 s each on 16 vCPUs (AMD EPYC, Intel Xeon).", "levels of the glass in our DFT code, once with HSE06 and twice with dielectric-dependent PBE0, 6 runs (100 atoms): 270 to 634 s each on 16 vCPUs (AMD EPYC, Intel Xeon).", "melt and quench of the insulator on the channel with PET-MAD, 10 runs (277 atoms): 953 to 3,309 s each on 16 vCPUs (AMD EPYC, Intel Xeon).", "r²SCAN relaxation of the stack in our DFT code, 10 runs (367 atoms): 498 to 1,137 s each on 16 vCPUs (AMD EPYC, Intel Xeon)."]}